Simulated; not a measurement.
{"formula": "LiTlPdF6", "space_group": "P4_2nm", "property": "effective masses", "method": {"name": "r²SCAN without spin–orbit coupling or phonons, as the bare bands' conductivity masses, averaged over each edge's carriers at 300 K", "program": "The DFT code and BoltzTraP2 26.3.1", "known_error": "We have no test on magnets or on bands as narrow as its holes', whose masses depend strongly on the functional, and whose real carriers often hop as small polarons."}, "notes": ["A carrier's mass is the harmonic mean over directions.", "The distance to the next band is the least at one k-point, among the states within 0.1 eV of the edge.", "The masses are averaged over magnetic domains.", "Spin–orbit coupling on its heavy atoms can change the masses markedly.", "The moments are held in their order, which a real crystal may have lost at 300 K. Another order, even of nearly the same energy, can halve or double a heavy mass.", "Values are capped at 50 mₑ. A heavier mass is only rough, and the interpolation's noise can make it far too light.", "The remaining notes are on the crystal's structure and ground state.", "r²SCAN can choose the wrong magnetic order, or give one to a crystal that really has none."], "caution": "Some of these results are doubtful; see the notes after them.", "values": {"electron_mass_mₑ": 0.73, "electron_masses_by_direction_mₑ": {"in the ab plane": 0.75, "along c": 0.7}, "electron_density_of_states_mass_mₑ": 0.7, "effective_density_of_conduction_states_at_300_K_per_cm3": 1.5e+19, "distance_to_the_next_conduction_band_of_its_spin_eV": 0.32, "hole_mass_mₑ": 18, "hole_masses_by_direction_mₑ": {"in the ab plane": 14, "along c": "over 50"}, "hole_density_of_states_mass_mₑ": 14, "effective_density_of_valence_states_at_300_K_per_cm3": 1.3e+21, "distance_to_the_next_valence_band_of_its_spin_eV": 0.0}, "structure": {"cell": {"a": 4.923, "c": 9.941}, "sites": [["Li", "2a", 0, 0, 0], ["Tl", "2a", 0, 0, 0.3331], ["Pd", "2a", 0, 0, 0.6668], ["F", "4c", 0.1884, 0.1884, 0.8412], ["F", "4c", 0.1905, 0.1905, 0.1595], ["F", "4c", 0.2037, 0.2037, 0.5002]], "relaxed_in": "r²SCAN", "starting_structure": "a calculated one from the Alexandria database"}, "ground_state": {"method": "r²SCAN", "program": "dft", "energy_above_hull_meV_per_atom": 35, "magnetic_order": "antiferromagnetic"}, "notes_on_the_results": {"notes": ["Holes: 13.7 mₑ in the ab plane and 62 along c, with a harmonic mean of 18.5. Their density-of-states mass, with all bands and valleys, is 13.8 mₑ. At the edge's own wavevector, the next band of its spin lies 0.07 eV lower. Among the states within 0.1 eV of the edge, that vertical distance falls to zero.", "The gap of these bands, 1.86 eV, is well under HSE06's, 3.31, so their edges may be other states than the real ones, or have other shapes.", "The magnetic cell is twice as large as the crystal's primitive cell. That folds the bands, so the next band can be the same one, brought from another wavevector.", "The remaining notes are on the crystal's structure and ground state.", "Without a U, the gap in r²SCAN of a compound with moments on an open d shell can be several times too narrow."]}, "run_times": {"this_property": ["r²SCAN single point with band energies, 7 runs (36 atoms, 96 k-points, spin-polarised): from 79 s (bands at 38 k-points) to 4.2 min (bands at 160 k-points) on 16 vCPUs (Intel Xeon), summing to 22 min.", "BoltzTraP2, band interpolation and Boltzmann transport (36 atoms, 24 bands, 317 irreducible k-points): 8 s on 4 vCPUs (Intel Xeon).", "Together these used 5.9 vCPU-hours."]}}